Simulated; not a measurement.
{"molecule": "TiH3", "what": "The cross section and rate for the ionisation of titanium trihydride by electrons, with its polarisability, in the gas", "formula": "H3Ti", "about": "Each species is calculated as one molecule in vacuum, in its lowest form found. Molecules are chosen to fill series, and some have never been made.", "series": ["The ions of MH3, in the gas", "The ions of TiH2X, in the gas", "The ions of TiX3, in the gas", "The ions of TiHₙ, in the gas", "The ions of TiH₃₋ₙFₙ, in the gas", "The ions of TiH₃₋ₙClₙ, in the gas"], "method": {"structure": "The lowest form found of the neutral, a doublet, from starts that the learned potential OrbMol-v2 proposed. It was relaxed in ωB97X-D3(BJ), in PySCF.", "cross_section": "The binary-encounter-Bethe (BEB) model of Kim and Rudd (Phys. Rev. A 50, 3954), a formula with no fitted constant, on the binding and kinetic energies of Hartree–Fock orbitals from PySCF 2.15.1. Those are in def2-TZVP. The level with the largest share (64%) of the orbital that ωB97X-D3(BJ)'s ion lacks is moved to ωB97M-V's vertical ionisation energy, as is any that lies above that, and the others keep Hartree–Fock's energies, which are often too deep. The rates depend strongly on those levels, so they're rougher than the peak. It's the total over all the ions that a collision gives, but leaves out excitation followed by autoionisation. Orbitals of like energies are listed together. Atoms beyond Ne have that basis uncontracted, and SBKJC core potentials, after Huo and Kim (Chem. Phys. Lett. 319, 576). Ionisation from those cores is left out.", "on_G₀W₀'s_levels": "The same sum, on ωB97X-D3(BJ)'s orbitals in that basis, with their binding energies from PySCF's G₀W₀ (density-fitted, by analytic continuation), and with no level moved. Each estimates a band of the photoelectron spectrum, without spin–orbit coupling, though beyond about 20 eV a real band often breaks up into satellites. Levels that DFT puts deeper than 40 eV only keep DFT's energies, and are marked so. A level's make-up is Löwdin's, in the free atoms' orbitals. Each spin has levels of its own, which only roughly stand for the ion's multiplets.", "dipole_and_polarisability": "ωB97M-V without its VV10 term, in PySCF, with all electrons in x2c-TZVPPall and diffuse functions. The polarisability is the electronic part alone, from the dipole in small static fields."}, "checks_against_measurements": ["On 1 measured peak cross section of a transition metal's compound, BEB on Hartree–Fock's levels is off by 0.30 Å² (2.0%), but that is too few to judge. BEB on G₀W₀'s levels is off by 9.7%.", "The rates, and the cross sections away from the peak, aren't checked.", "On 23 measured first photoelectron bands of transition metals' compounds (mostly closed shells), G₀W₀ is off by a mean of 0.25 eV (2.6%) and at most 0.7 eV, which passes the limit of 5% that was set beforehand. Their deeper levels aren't checked.", "On 16 measured polarisabilities (of hydrides, halides, three metallocenes and OsO4), ωB97M-V is off by a mean of 0.31 Å³ (3.6%), which passes the limit of 6% that was set beforehand, as do its trends. It had no case like this one, so this counts as unchecked."], "vertical_ionisation_energy_eV": {"ωB97M-V": 8.82, "PBE0-D3(BJ)": 8.76, "r²SCAN-D4": 8.62, "B2GP-PLYP-D3(BJ)": 8.8, "CCSD(T)": 8.7}, "Hartree–Fock_orbitals_[binding_eV,kinetic_eV,electrons]": [[11.3, 26.9, 2], [11.3, 35.7, 1, "moved to the ionisation energy"], [11.4, 22.8, 2], [12.6, 14.5, 1], [14.3, 82.0, 1], [49.4, 66.4, 1], [50.5, 65.9, 2], [52.2, 66.4, 2], [53.3, 65.9, 1], [80.7, 37.3, 1], [82.7, 37.4, 1]], "BEB_cross_section_Å²": {"10 eV": 0.0984, "12 eV": 0.405, "15 eV": 1.43, "20 eV": 2.88, "30 eV": 4.46, "50 eV": 5.34, "70 eV": 5.41, "100 eV": 5.12, "200 eV": 3.97, "500 eV": 2.32, "1000 eV": 1.4}, "its_peak": {"eV": 63, "Å²": 5.43}, "BEB_rate_coefficient_for_Maxwellian_electrons_m³_per_s": {"kT = 2 eV": {"value": 2.4e-16, "with_the_methods'_highest_and_lowest_ionisation_energies": [2.4e-16, 2.6e-16]}, "kT = 3 eV": {"value": 1.8e-15, "with_the_methods'_highest_and_lowest_ionisation_energies": [1.8e-15, 1.9e-15]}, "kT = 5 eV": {"value": 1e-14, "with_the_methods'_highest_and_lowest_ionisation_energies": [1e-14, 1.1e-14]}, "kT = 10 eV": {"value": 4.7e-14, "with_the_methods'_highest_and_lowest_ionisation_energies": [4.7e-14, 4.7e-14]}}, "on_G₀W₀'s_levels": {"G₀W₀_levels_[binding_eV,kinetic_eV,electrons,make-up]": [[9.1, 76.7, 1, "62% Ti 3d, 22% Ti 4s"], [10.8, 29.4, 2, "71% H 1s, 25% Ti 3d"], [10.8, 33.9, 2, "66% H 1s, 30% Ti 3d"], [11.9, 16.2, 1, "58% H 1s, 32% Ti 4s"], [12.0, 35.7, 1, "45% H 1s, 30% Ti 3d"], [44.1, 65.3, 3, "99% Ti 3p", "DFT's"], [45.1, 65.5, 3, "99% Ti 3p", "DFT's"], [69.9, 36.9, 2, "98% Ti 3s", "DFT's"]], "BEB_cross_section_Å²": {"10 eV": 0.0424, "12 eV": 0.426, "15 eV": 1.53, "20 eV": 2.97, "30 eV": 4.54, "50 eV": 5.5, "70 eV": 5.64, "100 eV": 5.41, "200 eV": 4.25, "500 eV": 2.5, "1000 eV": 1.52}, "its_peak": {"eV": 66, "Å²": 5.64}, "BEB_rate_coefficient_for_Maxwellian_electrons_m³_per_s": {"kT = 2 eV": 2.4e-16, "kT = 3 eV": 1.8e-15, "kT = 5 eV": 1.1e-14, "kT = 10 eV": 4.8e-14}, "agreement": "Its first level, at 9.05 eV, is 3% above ωB97M-V's vertical ionisation energy. Its peak is 4% above that on Hartree–Fock's levels, and its rate at kT = 3 eV is 2% above theirs."}, "in_ωB97M-V": {"dipole_moment_D": 0.54, "mean_polarisability_Å³": 7.16}, "atoms_in_ωB97X-D3(BJ)_Å": "Ti 0.000 0.000 0.000; H -0.316 0.908 -1.442; H -1.186 -0.045 1.264; H 1.590 -0.624 0.291", "run_times": ["ωB97X-D3(BJ) relaxations of a neutral species, with its vibrations, and its single points in four functionals and with spin–orbit coupling, and its ions at that structure, its Hartree–Fock orbitals and its dipole in small fields, in PySCF (4 atoms): 118 s on 4 vCPUs (AMD EPYC).", "ωB97X-D3(BJ) single points of a neutral and its cation, with the neutral's Hartree–Fock orbitals and G0W0 levels, in PySCF (4 atoms): 30 s on 4 vCPUs (Intel Xeon)."]}